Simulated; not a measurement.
{"formula": "Ca2MgBi2", "space_group": "Cmc2_1", "property": "Seebeck coefficient against doping and temperature", "of": {"carriers": "holes"}, "method": {"name": "Boltzmann equation at a constant relaxation time, on HSE06's bands with spin–orbit coupling, as our own script fitted them to its levels and r²SCAN's", "program": "The DFT code and BoltzTraP2 26.3.1", "known_error": "In our tests on 16 doped crystals with gaps under 1 eV in r²SCAN, it missed 66 measured coefficients by 20 μV/K in the median, and nine in ten by under 70. Our checks add no k-points between the lines that a note describes, so a value can occasionally be off by several times what they show, above all where many bands cross near an edge, as in a supercell."}, "notes": ["Each mass is that of one parabolic band with as many holes and the same conductivity or Seebeck coefficient. Those are of the holes alone, and count the undoped crystal's own among them.", "The values without an axis are for grains of all orientations side by side.", "While one sign of carrier conducts, the coefficient depends on how the relaxation time changes with energy, and not on its length. The second set of values has scattering in proportion to the density of states, which in doped crystals missed measurements by more, nearly always falling short, and sometimes had the wrong sign.", "Doping only moves the Fermi level in the static crystal's bands, which is crude at 10²¹ per cm³. Phonon drag and polarons are left out, and whether the crystal can be so doped or so heated isn't calculated.", "The remaining notes are on the crystal's structure and ground state.", "The ground state's two gaps alone don't show whether spin–orbit coupling has inverted the bands.", "Without spin–orbit coupling, the gap in r²SCAN+rVV10 of a compound of Pb, Bi or Po can be far wider than the real one, as it is in PbTe and Bi₂Te₃.", "With spin–orbit coupling a gap in r²SCAN+rVV10 is usually too narrow, unless the bands are inverted, so it needn't be nearer the real one than the gap without."], "caution": "Some of these results are doubtful; see the notes after them.", "values": {"net_doping_per_cm3": [1e+18, 1e+19, 1e+20, 1e+21], "seebeck_coefficient_microvolt_per_K": {"300 K": [265, 114, 45, null], "600 K": [94, 184, 89, null], "900 K": [0, 130, 129, null]}, "seebeck_coefficient_with_scattering_by_density_of_states_microvolt_per_K": {"300 K": [183, 58, 2, null], "600 K": [153, 110, 13, null], "900 K": [69, 103, 35, null]}, "seebeck_coefficient_by_axis_microvolt_per_K": {"a": {"300 K": [284, 142, 64, null], "600 K": [-198, 184, 118, null], "900 K": [-204, -32, 158, null]}, "b": {"300 K": [null, 114, 51, null], "600 K": [208, 194, 96, null], "900 K": [134, 200, 135, null]}, "c": {"300 K": [260, 108, 31, null], "600 K": [244, 178, 68, null], "900 K": [174, 195, 107, null]}}, "conductivity_over_relaxation_time_1e18_per_ohm_m_s": {"300 K": [0.17, 1.4, 7.4, null], "600 K": [0.37, 1.2, 7.3, null], "900 K": [1.1, 1.4, 7.0, null]}, "conductivity_over_relaxation_time_by_axis_1e18_per_ohm_m_s": {"a": {"300 K": [0.054, 0.55, 5.3, null], "600 K": [0.36, 0.59, 5.4, null], "900 K": [1.5, 1.2, 5.4, null]}, "b": {"300 K": [null, 1.2, 6.7, null], "600 K": [0.26, 1.0, 6.6, null], "900 K": [0.74, 1.1, 6.4, null]}, "c": {"300 K": [0.32, 2.5, 10, null], "600 K": [0.5, 2.0, 9.9, null], "900 K": [1.2, 1.9, 9.2, null]}}, "undoped_seebeck_coefficient_microvolt_per_K": {"300 K": null, "600 K": 8, "900 K": -20}, "undoped_seebeck_coefficient_with_scattering_by_density_of_states_microvolt_per_K": {"300 K": 295, "600 K": 126, "900 K": 60}, "undoped_seebeck_coefficient_by_axis_microvolt_per_K": {"a": {"300 K": -400, "600 K": -271, "900 K": -218}, "b": {"300 K": null, "600 K": 159, "900 K": 119}, "c": {"300 K": 378, "600 K": 225, "900 K": 166}}, "undoped_conductivity_over_relaxation_time_1e18_per_ohm_m_s": {"300 K": 0.019, "600 K": 0.34, "900 K": 1.1}, "undoped_conductivity_over_relaxation_time_by_axis_1e18_per_ohm_m_s": {"a": {"300 K": 0.019, "600 K": 0.42, "900 K": 1.6}, "b": {"300 K": null, "600 K": 0.22, "900 K": 0.71}, "c": {"300 K": 0.025, "600 K": 0.39, "900 K": 1.1}}, "undoped_carriers_of_each_sign_per_cm3": {"300 K": 6.6e+16, "600 K": 1.5e+18, "900 K": 6.1e+18}, "fermi_level_below_the_valence_band_top_eV": {"300 K": [-0.01, 0.08, 0.27, null], "600 K": [-0.05, 0.04, 0.26, null], "900 K": [-0.06, 0.0, 0.23, null]}, "conductivity_mass_in_electron_masses": {"300 K": [0.16, 0.2, 0.38, null], "600 K": [0.22, 0.24, 0.39, null], "900 K": [0.29, 0.3, 0.41, null]}, "seebeck_mass_in_electron_masses": {"300 K": [0.17, 0.2, 0.32, null], "600 K": [0.2, 0.22, 0.34, null], "900 K": [0.25, 0.26, 0.36, null]}, "highest_power_factor_over_relaxation_time_1e10_W_per_m_K2_s": {"300 K": null, "600 K": 7.0, "900 K": 14}, "doping_at_that_power_factor_per_cm3": {"300 K": null, "600 K": 3e+20, "900 K": 3e+20}, "seebeck_coefficient_at_that_power_factor_microvolt_per_K": {"300 K": null, "600 K": 65, "900 K": 91}, "with_a_coefficient_of_at_least_100_microvolt_per_K": {"highest_power_factor_over_relaxation_time_1e10_W_per_m_K2_s": {"300 K": 1.9, "600 K": 5.2, "900 K": 13}, "doping_at_that_power_factor_per_cm3": {"300 K": 7e+18, "600 K": 6e+19, "900 K": 2e+20}, "seebeck_coefficient_at_that_power_factor_microvolt_per_K": {"300 K": 134, "600 K": 100, "900 K": 100}}, "gap_of_these_bands_eV": 0.2}, "structure": {"cell": {"a": 4.726, "b": 17.624, "c": 7.444}, "sites": [["Ca", "4a", 0, 0.023, 0], ["Ca", "4a", 0, 0.1982, 0.3198], ["Mg", "4a", 0, 0.401, 0.1697], ["Bi", "4a", 0, 0.178, 0.7752], ["Bi", "4a", 0, 0.433, 0.7798]], "relaxed_in": "r²SCAN+rVV10", "starting_structure": "a calculated one from the Open Quantum Materials Database"}, "ground_state": {"method": "r²SCAN+rVV10", "program": "dft", "energy_above_hull_meV_per_atom": 0, "magnetic_order": "none"}, "notes_on_the_results": {"notes": ["The bands are r²SCAN's, corrected by a fit to HSE06's own levels at 54 k-points. Near the edges the fit misses a point that is left out of it by about 15 meV, on average.", "The bands have a gap of 0.20 eV, against a gap of 0.15 eV in r²SCAN with spin–orbit coupling.", "Within 0.3 eV of their top, the valence bands have maxima at Γ (one valley) and at Γ (one valley, 0.27 eV lower).", "The sums count the calculated bands' states within 1.2 eV of the band edges, with BoltzTraP2's limit on the Fermi function's argument (fd._FD_XMAX) set to 60. For the second set, our script finds the mean squared velocity at each energy in bins of 0.005 meV, on up to eight randomly shifted k-meshes.", "BoltzTraP2 interpolated the bands from 384 k-points that symmetry leaves distinct, and misses further points near the edges by about 2 meV. The crystal's lattice planes lie up to 8.8 Å apart, so each k-point near a band edge was put on a line of 16 across the zone, at right angles to those planes. As a check, the sums were repeated with lines of half as many, and with a Fourier series that is smoother from one line to the next, and on a coarser mesh of the interpolated bands, each time with other random shifts. That changes the given tables of Seebeck coefficients and conductivities by 4% or less, with a coefficient's size taken as at least 86 μV/K and at most 500. Any that it changes by over 5%, or doesn't give, is null, as is an axis's coefficient wherever its conductivity is. So is any mass or power factor that rests on one, or itself changes by over 10%, or whose best doping isn't settled.", "The undoped crystal's own electrons and holes change the coefficient by 10 μV/K or more up to 10¹⁹ per cm³ at 600 K and up to 10¹⁹ at 900 K, and the second set's often at heavier doping and lower temperature too. Those values hang on the gap, and on giving electrons and holes the same relaxation time.", "The undoped values hang on the gap, and the coefficient above all on the assumption that electrons and holes have the same relaxation time. At 900 K the two sets disagree even in its sign, so the bands alone don't settle it. At 300 K they hold only for a perfect crystal, since a real one's defects can outnumber so few carriers.", "A Seebeck coefficient is also null where the Fermi level would lie over 0.5 eV beyond the gap, which wasn't calculated.", "The highest power factor is sought among the dopings of 10¹⁷ to 10²¹ per cm³ that give the coefficient the carriers' own sign, and leave the Fermi level within 0.5 eV of the gap. At 600 and 900 K its coefficient is under 100 μV/K in size, so the carriers' own conduction of heat would leave a poor thermoelectric."]}, "run_times": {"this_property": ["r²SCAN single point, 2 runs (10 atoms): 10 s (36 k-points) and 19 s (144 k-points) on 4 vCPUs (AMD EPYC).", "r²SCAN single point with band energies (10 atoms, 120 k-points, bands at 102 k-points): 20 s on 16 vCPUs (AMD EPYC).", "r²SCAN single point with band energies, 2 runs (10 atoms, 120 k-points): 25 s (bands at 14 k-points) and 26 s (bands at 24 k-points) on 4 vCPUs (AMD EPYC).", "r²SCAN+SOC single point with band energies, 5 runs (10 atoms, 60 k-points): from 17 s (bands at 12 k-points) to 40 s (bands at 65 k-points) on 16 vCPUs (AMD EPYC), summing to 2.4 min.", "Gaussian-process model of a hybrid's correction to the bands, 4 runs: 1 to 2 s each on 4 vCPUs (AMD EPYC), summing to 7 s.", "HSE06+SOC single point with band energies, 6 runs (10 atoms, 36 k-points, light settings): from 1.8 min (bands at 6 k-points) to 2.0 min (bands at 9 k-points) on 32 vCPUs (AMD EPYC), summing to 11 min.", "r²SCAN+SOC single point with band energies, 3 runs (10 atoms, 60 k-points, bands at 92 k-points): 75 s to 1.7 min each on 16 vCPUs (Intel Xeon), summing to 4.5 min.", "BoltzTraP2, band interpolation and Boltzmann transport, 4 runs (10 atoms, 12 bands): from 18 s to 32 s (both of those: 384 irreducible k-points) on 4 vCPUs, summing to 1.7 min.", "BoltzTraP2, band interpolation and search for valleys (10 atoms, 12 bands, 114 irreducible k-points): 8 s on 4 vCPUs (AMD EPYC).", "Together these used 8.3 vCPU-hours."]}}